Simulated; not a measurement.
{"formula": "PrCrGe3", "space_group": "P6_3/mmc", "property": "Bader charges", "method": {"name": "r²SCAN, with Bader's analysis of the density", "program": "our DFT code", "known_error": "In our tests on ten compounds of lanthanides with 4f in the core, our DFT code's charge on the lanthanide was 0.03 to 0.08 e higher than VASP's, and no other element's differed by more."}, "notes": ["A Bader charge is not an oxidation state: in a salt it's usually smaller, and in an alloy it also counts how the atoms share the space.", "Our own script averages the atoms' charges, and gives any maximum of the density on a bond between two like atoms of a non-metal or metalloid to those atoms.", "Electrons between the atoms, as in an electride, count as an atom's unless the density has a maximum there.", "The remaining notes are on the crystal's structure and ground state.", "Pr is calculated as trivalent, with its 4f electrons held in the core, so their moment and levels are left out. Its PAW file is pslibrary's, regenerated with an added f projector that was set by agreement with VASP.", "r²SCAN puts the magnetic metals Cr, Fe and Co too low in energy beside many of their compounds, so one that has been made can seem unstable, most of all where that element is among its competing phases.", "r²SCAN can give a metal moments that are too large, or that the real one lacks, and can choose the wrong order."], "structure": {"cell": {"a": 6.173, "c": 5.908}, "sites": [["Pr", "2c", "1/3", "2/3", 0.25], ["Cr", "2a", 0, 0, 0], ["Ge", "6h", 0.8045, 0.609, 0.25]], "relaxed_in": "r²SCAN", "starting_structure": "a measured one from the Crystallography Open Database"}, "values": {"mean_charges_e": {"Pr": 1.55, "Cr": 0.69, "Ge": -0.75}, "mean_basin_volumes_Å3": {"Pr": 20.1, "Cr": 12.2, "Ge": 21.7}}, "ground_state": {"method": "r²SCAN", "program": "our DFT code", "energy_above_hull_meV_per_atom": 46, "magnetic_order_without_4f_moments": "antiferromagnetic"}, "run_times": {"this_property": ["Our DFT code, r²SCAN single point with Bader charges (20 atoms, 320 k-points, spin-polarised): 47 s on 16 vCPUs (AMD EPYC)."]}}